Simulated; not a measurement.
{"formula": "SrZrSi2O7", "space_group": "C2", "property": "lattice thermal conductivity", "of": {"temperature_K": 300}, "method": {"name": "the phonons' Boltzmann equation with three-phonon, four-phonon and isotope scattering, and wave-like tunnelling between branches, on forces from r²SCAN", "program": "The DFT code, phono3py 4.13 and FourPhonon 1.3, with our own scripts for the force constants", "known_error": "In our test of r²SCAN near 300 K on 44 crystals that are bonded in three dimensions, it lay typically 13% above single crystals' measured values and 50% above polycrystals', and one in ten was off by a factor of 2."}, "notes": ["The crystal is taken as perfectly ordered, and any mixing of its elements on one kind of site, as in a solid solution, would usually lower the conductivity, and greatly if their masses differ widely.", "The conductivity is a mean over directions, for the perfect lattice as it is at 0 K, whether or not that survives to this temperature.", "The force constants were fitted to the forces in 142 randomly displaced supercells, with Born charges found by perturbation theory with r²SCAN.", "The strongest bonds set the cubic forces' share, which says little of a loosely held atom.", "The carriers' medians are weighted by the heat that each mode carries, and that of the free path needn't be the product of the other two. These medians follow whichever modes still carry the heat, so more scattering can raise them.", "Branches are counted from the lowest at each wavevector.", "The phonons' mesh has 770 wavevectors, and a listed mode's share of the heat is that of all its equivalent wavevectors together. The modes nearest Γ also stand for the longer waves that the mesh misses, so their shares, and those of the lowest frequencies, depend on the mesh.", "Tunnelling between branches is in the conductivity, and is left out of the shares of the heat and of the medians.", "Wavevectors q are in the reciprocal axes of the conventional cell. After ≡ comes the shortest equivalent one.", "The remaining notes are on the crystal's structure and ground state.", "The gap in r²SCAN is typically 20 to 30% too narrow, by our tests."], "caution": "The crystal's structure or ground state is in some doubt; see the notes after the results.", "values": {"conductivity_W_per_m_K": 3.7, "conductivity_by_axis_W_per_m_K": {"a": 3.9, "b": 2.4, "c": 4.6}, "principal_conductivities_W_per_m_K": [2.4, 3.8, 4.8], "isotopically_pure_conductivity_W_per_m_K": 3.7, "conductivity_in_100_nm_grains_W_per_m_K": 2.9, "conductivity_by_axis_within_one_100_nm_grain_W_per_m_K": {"a": 3.2, "b": 2.0, "c": 3.5}, "frequency_below_which_heat_is_carried_in_100_nm_grains_cm-1": {"50%": 106, "90%": 370}, "percent_of_heat_by_the_lowest_three_branches_in_100_nm_grains": 51, "lattice_thermal_diffusivity_mm2_per_s": 1.7, "isochoric_heat_capacity_MJ_per_m3_K": 2.19, "heat_carriers": {"median_free_path_nm": 9.6, "median_speed_km_per_s": 3.2, "median_lifetime_ps": 2.6, "percent_of_heat_capacity_that_carries_half_the_heat": 1.7}, "frequency_below_which_heat_is_carried_cm-1": {"50%": 92, "90%": 337}, "percent_of_heat_by_frequency_cm-1": {"0 to 50": 27, "50 to 100": 28, "100 to 150": 18, "150 to 200": 8, "200 to 250": 4, "250 to 300": 3, "300 to 350": 4, "350 to 400": 2, "400 to 450": 2, "450 to 500": 2, "over 500": 3}, "percent_of_heat_by_branch": {"1": 16, "2": 28, "3": 15, "4": 12, "5": 2, "6": 3, "7 to 33": 24}, "modes_that_carry_the_most_heat": [{"branch": 3, "at": "q = (0, 0, 1/11)", "equivalent_wavevectors": 2, "frequency_cm-1": 46, "speed_km_per_s": 6.8, "lifetime_ps": 19, "percent_of_heat": 3.3}, {"branch": 2, "at": "q = (1/7, 0, −1/11)", "equivalent_wavevectors": 2, "frequency_cm-1": 31, "speed_km_per_s": 3.7, "lifetime_ps": 61, "percent_of_heat": 3.2}, {"branch": 1, "at": "q = (1/7, 0, 0)", "equivalent_wavevectors": 2, "frequency_cm-1": 27, "speed_km_per_s": 4.4, "lifetime_ps": 36, "percent_of_heat": 2.8}, {"branch": 2, "at": "q = (0, 0, 1/11)", "equivalent_wavevectors": 2, "frequency_cm-1": 30, "speed_km_per_s": 4.7, "lifetime_ps": 32, "percent_of_heat": 2.7}, {"branch": 1, "at": "q = (0, 0, 1/11)", "equivalent_wavevectors": 2, "frequency_cm-1": 30, "speed_km_per_s": 4.4, "lifetime_ps": 29, "percent_of_heat": 2.1}, {"branch": 1, "at": "q = (0, 1/5, 1/11)", "equivalent_wavevectors": 4, "frequency_cm-1": 31, "speed_km_per_s": 3.0, "lifetime_ps": 31, "percent_of_heat": 2.0}, {"branch": 4, "at": "q = (1/7, 1/5, 0)", "equivalent_wavevectors": 4, "frequency_cm-1": 78, "speed_km_per_s": 6.5, "lifetime_ps": 4.9, "percent_of_heat": 1.5}, {"branch": 2, "at": "q = (1/7, 0, 0)", "equivalent_wavevectors": 2, "frequency_cm-1": 33, "speed_km_per_s": 4.4, "lifetime_ps": 18, "percent_of_heat": 1.4}], "heat_capacity_weighted_anharmonic_linewidth_percent_of_frequency": 2.1, "cubic_forces_at_classical_thermal_displacements_percent_of_harmonic": 13, "four_phonon_percent_of_heat_carrying_phonons_scattering": 14, "tunnelling_percent_of_conductivity": 8}, "structure": {"cell": {"a": 7.035, "b": 8.757, "c": 4.685, "beta": 100.1}, "sites": [["Sr", "2a", 0, 0, 0], ["Zr", "2a", 0, 0.5996, 0], ["Si", "4c", 0.2095, 0.2761, 0.4257], ["O", "2b", 0, 0.2129, 0.5], ["O", "4c", 0.1364, 0.7808, 0.277], ["O", "4c", 0.1757, 0.4363, 0.2463], ["O", "4c", 0.223, 0.644, 0.7803]], "relaxed_in": "r²SCAN", "starting_structure": "a calculated one from the Alexandria database"}, "ground_state": {"method": "r²SCAN", "program": "dft", "energy_above_hull_meV_per_atom": 30, "magnetic_order": "none"}, "notes_on_the_results": {"notes": ["The direction of the lowest principal value lies along b.", "The conductivity would be 19% higher without four-phonon scattering, and unchanged in the relaxation-time approximation.", "Our own correction for the longest sound waves, which phono3py's mesh samples poorly, gives 11% of the conductivity.", "The grains' walls are taken to scatter every phonon. The conductivity in grains includes 0.30 W/(m K) of tunnelling, which was calculated again with the walls' scattering added to the modes' widths. The values by axis within one grain include tunnelling.", "Tunnelling isn't calculated again for the mean values without four-phonon scattering and with one isotope of each element, but is held at 0.30 W/(m K).", "By the fitted force constants, the lowest optical mode at Γ is 56 cm⁻¹, moving the atoms mostly along c, with 68% of its kinetic energy on Sr, 15% on Zr and 13% on O; and the lowest mode of the waves that double the cell, at the zone-boundary point q = (1, 0, 0) ≡ (0, 1, 0), is 51 cm⁻¹, with 87% of its kinetic energy on Sr. A mode can be low because its atoms are heavy, so these shares needn't show which atom is held most loosely.", "A separate calculation of its harmonic spectrum, by frozen waves, found no imaginary mode at its own wavevectors.", "The remaining notes are on the crystal's structure and ground state.", "Another structure of this formula, a measured one (COD 2009819) in space group P2_1/c, lies 21 meV per atom below the crystal."]}, "run_times": {"this_property": ["Drawing of randomly displaced supercells: 1 s on 4 vCPUs (Intel Xeon).", "r²SCAN single point, 98 runs: from 9 s (44 atoms, 4 k-points) to 25 s (55 atoms, 6 k-points) on 4 vCPUs, summing to 27 min.", "r²SCAN single point, 48 runs: from 6 s (55 atoms, 2×2×2 k-mesh) to 18 s (55 atoms, 12 k-points) on 16 vCPUs (Intel Xeon), summing to 8.4 min.", "r²SCAN DFPT permittivity and Born charges with their ground state (11 atoms, 75 k-points, further k-points of its own for the field's response): 10 s on 16 vCPUs (Intel Xeon).", "phono3py and FourPhonon, phonon Boltzmann transport with three-phonon scattering and randomly sampled four-phonon processes, after a fit of force constants to given forces (11 atoms, 770 three-phonon q-points): 6.5 min on 16 vCPUs (Intel Xeon).", "Together these used 5.9 vCPU-hours."]}}